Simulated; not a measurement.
{"material": "La(111) on KCl(001) (rock salt structure)", "family": "metal films on oxides and halides", "design": {"metal": "La(111)", "substrate": "KCl(001)"}, "interface": "La(111) on KCl(001) (rock salt structure)", "metal_structure": "fcc", "model": "A clean film on a clean face, at 0 K. It is strained to a common cell with at least six of its atoms to a layer, and never to a smaller one or a multiple of that, even where the two lattices match, so it usually meets the face at many different sites. The work of adhesion is the work to part them, or twice the metal's surface energy if that is less. The contact angle follows from it by the Young–Dupré equation.", "method": "r²SCAN+rVV10 with PAW, in the DFT code. The learned potential PET-MAD searched for the face's reconstruction and the film's placing, and DFT relaxed the lowest that it found, with the ceramic's lower half held and the film's outer layers rigid. There is no dipole correction. Each material's crystal, the ceramic's surface energy and the metal's were calculated once beforehand, and aren't among this design's timed runs. The crystals are from the DFT code, and a surface energy whose method isn't given above is from the DFT code.", "check_against_measurements": {"summary": "The work of adhesion was compared with published wetting, mostly read at second hand (Harding 1970, Ogino 1973, Li 1992, Gladkikh 2015, and others). Nearly all is of liquid drops, whose works were divided by 0.78, the median ratio of the liquids' measured tensions to the calculated surface energies. On 46 pairs, changes were 0.73 J/m² off, against 0.84 for predicting none, but changes of substrate alone were no better than predicting none, and Fe, Co and Ni on silica came out about 1 J/m² too low. So the least change is supported only for a change of metal. A single contact angle, fitted to all pairs, does better, at 0.60. Pairs that reacted in the laboratory were left out, though some are allowed here, such as Ti on MgO. The angle was not scored, and the height and the barrier are unchecked. Three pairs that were found later, on Y₂O₃ and BaTiO₃, were missed by 0.4 to 0.6 J/m², and leave those figures nearly as they are. Only 16 of the listed crystals were compared, so the rest are unchecked, as are films of Sb, Bi and compounds.", "properties": {"work of adhesion": {"bar": "missed, with an error in a change of 0.73 J/m² where at most 0.45 was allowed, and 73% of signs right where 80% were needed", "least_change_taken_as_resolved": "0.8 J/m²"}}, "failed": {"a work of adhesion's change between two substrates": "an error in a change of 0.68 J/m², against a bar of 0.45 and 0.60 for predicting no change"}}, "work_of_adhesion_J_per_m2": 0.44, "work_to_part_J_per_m2": 0.44, "work_to_part_before_sides_relax_J_per_m2": 0.61, "work_to_part_by_PET_MAD_J_per_m2": 0.34, "given_back_as_sides_relax_J_per_m2": {"film": 0.15, "ceramic": 0.02}, "contact_angle_degrees": 119, "metal_surface_energy_J_per_m2": 0.85, "ceramic_surface_energy_mean_of_both_faces_J_per_m2": 0.21, "first_layer_above_highest_ceramic_atom_angstrom": 3.51, "first_layer_to_nearest_ceramic_atom": {"La–K": {"least_angstrom": 3.97, "mean_angstrom": 4.18, "film_atoms": 12, "film_atoms_near_the_least": 11, "near_means_within_angstrom": 0.35}, "La–Cl": {"least_angstrom": 3.02, "mean_angstrom": 3.97, "film_atoms": 12, "film_atoms_near_the_least": 6, "near_means_within_angstrom": 0.35}}, "in_the_top_angstrom_of_a_cell_of_the_bare_face": "1 Cl and 1 K", "area_angstrom2": 136.1, "film_principal_strains": [0.0201, -0.0617], "angle_as_laid_between_film_shortest_in_plane_bond_and_face_shortest_repeat_degrees": 11.3, "k_mesh": [3, 2, 1], "electron_barrier_with_HSE06_edges_eV": 1.38, "ceramic_HSE06_gap_on_its_mesh_eV": 6.6, "barrier_range_over_the_middle_atoms_eV": 0.34, "barrier_definition": "The bulk's HSE06 conduction edge, lined up on the electrostatic potential at the slab's middle atoms, less the slab's r²SCAN+rVV10 Fermi level. The range is the span of those atoms' line-ups. That span is between single sites of a thin, relaxed slab, and isn't the mean's error. In 173 test designs the innermost atoms alone moved the mean by at most about 0.25 eV.", "structure_relaxed_by_PET_MAD": {"cell_angstrom": [[4.409, 8.818, 0.0], [-13.227, 4.409, 0.0], [0.0, 0.0, 30.013]], "elements": ["K", "K", "K", "K", "K", "K", "K", "Cl", "Cl", "Cl", "Cl", "Cl", "Cl", "Cl", "K", "K", "K", "K", "K", "K", "K", "Cl", "Cl", "Cl", "Cl", "Cl", "Cl", "Cl", "K", "K", "K", "K", "K", "K", "K", "Cl", "Cl", "Cl", "Cl", "Cl", "Cl", "Cl", "La", "La", "La", "La", "La", "La", "La", "La", "La", "La", "La", "La", "La", "La", "La", "La", "La", "La", "La", "La", "La", "La", "La", "La", "La", "La", "La", "La", "La", "La", "La", "La", "La", "La", "La", "La", "La", "La", "La", "La", "La", "La", "La", "La", "La", "La", "La", "La"], "positions_angstrom": [[-6.612, 6.613, 5.518], [-6.612, 11.022, 5.518], [-2.203, 6.613, 5.518], [-6.612, 2.204, 5.518], [-11.021, 6.613, 5.518], [2.206, 6.613, 5.518], [-2.203, 2.204, 5.518], [-8.818, 4.409, 5.5], [-8.818, 8.818, 5.5], [-4.409, 4.409, 5.5], [-4.409, 8.818, 5.5], [0.0, 0.0, 5.5], [0.0, 4.409, 5.5], [0.0, 8.818, 5.5], [-8.818, 4.409, 8.635], [-8.818, 8.818, 8.635], [-4.409, 4.409, 8.635], [-4.409, 8.818, 8.635], [0.0, 0.0, 8.635], [0.0, 4.409, 8.635], [0.0, 8.818, 8.635], [-6.613, 6.613, 8.635], [-6.613, 11.022, 8.635], [-2.204, 6.613, 8.635], [-6.613, 2.204, 8.635], [-11.022, 6.613, 8.635], [2.204, 6.613, 8.635], [-2.204, 2.204, 8.635], [-6.506, 6.583, 11.834], [-6.655, 10.982, 11.942], [-2.2, 6.474, 11.819], [-2.164, 10.94, 11.607], [-11.021, 6.462, 11.72], [2.317, 6.618, 11.718], [-2.049, 2.056, 11.939], [-8.719, 4.344, 11.893], [-8.836, 8.668, 11.898], [-4.396, 4.227, 11.87], [-4.318, 8.814, 11.89], [0.069, -0.079, 11.636], [0.134, 4.395, 11.889], [-0.0, 8.725, 11.878], [-8.96, 21.91, 14.871], [-11.186, 19.275, 15.968], [-13.741, 16.953, 14.821], [-12.53, 22.48, 14.835], [-15.049, 20.126, 15.988], [-17.34, 17.546, 14.888], [-15.299, 23.881, 16.053], [-18.002, 21.553, 14.88], [-20.497, 18.827, 15.821], [-19.025, 24.972, 15.82], [-8.279, 17.886, 14.857], [-10.962, 15.529, 16.034], [-7.801, 23.007, 18.504], [-9.954, 20.605, 18.417], [-12.76, 17.93, 18.359], [-10.943, 24.118, 17.719], [-13.476, 21.422, 18.37], [-16.318, 18.791, 18.427], [-14.076, 25.189, 18.534], [-16.897, 22.61, 18.436], [-19.129, 20.164, 18.245], [-17.558, 26.284, 18.366], [-20.39, 23.612, 18.23], [-9.372, 16.727, 18.422], [-9.325, 14.904, 21.493], [-7.488, 21.15, 21.493], [-10.06, 18.579, 21.493], [-12.632, 16.007, 21.493], [-10.795, 22.253, 21.493], [-13.367, 19.681, 21.493], [-15.939, 17.109, 21.493], [-14.102, 23.355, 21.493], [-16.674, 20.783, 21.493], [-19.245, 18.211, 21.493], [-17.408, 24.457, 21.493], [-19.98, 21.885, 21.493], [-8.835, 22.743, 24.513], [-11.407, 20.171, 24.513], [-13.979, 17.599, 24.513], [-12.142, 23.845, 24.513], [-14.714, 21.273, 24.513], [-17.286, 18.701, 24.513], [-15.449, 24.947, 24.513], [-18.021, 22.375, 24.513], [-20.593, 19.803, 24.513], [-18.756, 26.049, 24.513], [-8.101, 19.068, 24.513], [-10.672, 16.497, 24.513]]}, "structure_relaxed_by_DFT": {"cell_angstrom": [[4.409, 8.818, 0.0], [-13.227, 4.409, 0.0], [0.0, 0.0, 30.013]], "elements": ["K", "K", "K", "K", "K", "K", "K", "Cl", "Cl", "Cl", "Cl", "Cl", "Cl", "Cl", "K", "K", "K", "K", "K", "K", "K", "Cl", "Cl", "Cl", "Cl", "Cl", "Cl", "Cl", "K", "K", "K", "K", "K", "K", "K", "Cl", "Cl", "Cl", "Cl", "Cl", "Cl", "Cl", "La", "La", "La", "La", "La", "La", "La", "La", "La", "La", "La", "La", "La", "La", "La", "La", "La", "La", "La", "La", "La", "La", "La", "La", "La", "La", "La", "La", "La", "La", "La", "La", "La", "La", "La", "La", "La", "La", "La", "La", "La", "La", "La", "La", "La", "La", "La", "La"], "positions_angstrom": [[-6.612, 6.613, 5.518], [-6.612, 11.022, 5.518], [-2.203, 6.613, 5.518], [-6.612, 2.204, 5.518], [-11.021, 6.613, 5.518], [2.206, 6.613, 5.518], [-2.203, 2.204, 5.518], [-8.818, 4.409, 5.5], [-8.818, 8.818, 5.5], [-4.409, 4.409, 5.5], [-4.409, 8.818, 5.5], [0.0, 0.0, 5.5], [0.0, 4.409, 5.5], [0.0, 8.818, 5.5], [-8.818, 4.409, 8.635], [-8.818, 8.818, 8.635], [-4.409, 4.409, 8.635], [-4.409, 8.818, 8.635], [0.0, 0.0, 8.635], [0.0, 4.409, 8.635], [0.0, 8.818, 8.635], [-6.613, 6.613, 8.635], [-6.613, 11.022, 8.635], [-2.204, 6.613, 8.635], [-6.613, 2.204, 8.635], [-11.022, 6.613, 8.635], [2.204, 6.613, 8.635], [-2.204, 2.204, 8.635], [-6.474, 6.679, 11.792], [-6.618, 11.03, 11.864], [-2.154, 6.542, 11.807], [-2.105, 11.018, 11.616], [-11.007, 6.494, 11.724], [2.332, 6.681, 11.674], [-2.028, 2.17, 11.833], [-8.676, 4.394, 11.867], [-8.826, 8.732, 11.865], [-4.36, 4.33, 11.785], [-4.262, 8.889, 11.779], [0.067, -0.033, 11.614], [0.172, 4.458, 11.841], [0.048, 8.822, 11.841], [-8.83, 22.035, 14.893], [-11.097, 19.496, 15.994], [-13.535, 17.179, 14.771], [-12.593, 22.46, 14.75], [-14.883, 20.222, 15.953], [-17.283, 17.644, 14.885], [-15.25, 24.038, 16.022], [-17.873, 21.679, 14.875], [-20.36, 19.042, 15.885], [-18.842, 25.192, 15.69], [-8.276, 18.01, 14.824], [-10.797, 15.657, 15.94], [-7.62, 23.005, 18.534], [-9.912, 20.764, 18.629], [-12.694, 17.889, 18.503], [-10.807, 24.128, 17.726], [-13.344, 21.642, 18.495], [-16.134, 18.87, 18.502], [-14.038, 25.405, 18.589], [-16.76, 22.669, 18.527], [-19.106, 20.358, 18.371], [-17.424, 26.403, 18.543], [-20.08, 23.665, 18.158], [-9.287, 16.899, 18.526], [-9.543, 14.822, 21.497], [-7.706, 21.068, 21.497], [-10.278, 18.496, 21.497], [-12.85, 15.924, 21.497], [-11.012, 22.17, 21.497], [-13.584, 19.598, 21.497], [-16.156, 17.026, 21.497], [-14.319, 23.272, 21.497], [-16.891, 20.7, 21.497], [-19.463, 18.128, 21.497], [-17.626, 24.374, 21.497], [-20.198, 21.802, 21.497], [-9.053, 22.66, 24.517], [-11.625, 20.088, 24.517], [-14.197, 17.516, 24.517], [-12.36, 23.762, 24.517], [-14.932, 21.19, 24.517], [-17.503, 18.618, 24.517], [-15.666, 24.864, 24.517], [-18.238, 22.292, 24.517], [-20.81, 19.72, 24.517], [-18.973, 25.966, 24.517], [-8.318, 18.986, 24.517], [-10.89, 16.414, 24.517]]}, "run_times": ["search of a film's placings with PET-MAD (90 atoms): 109 s on 16 vCPUs (AMD EPYC).", "r²SCAN+rVV10 relaxation of a slab, 5 runs (42 to 90 atoms): 23 to 1,633 s each on 16 vCPUs (AMD EPYC, Intel Xeon).", "r²SCAN+rVV10 relaxation of a joined cell (90 atoms): 275 s on 16 vCPUs (Intel Xeon).", "r²SCAN+rVV10 relaxation of a bare slab, 2 runs (42 atoms): 31 to 57 s each on 16 vCPUs (AMD EPYC, Intel Xeon).", "r²SCAN+rVV10 relaxation of a bare film in the DFT code, 2 runs (48 atoms): 72 to 891 s each on 16 vCPUs (Intel Xeon).", "r²SCAN+rVV10 single point of a crystal (2 atoms): 8 s on 16 vCPUs (Intel Xeon).", "HSE06 single point of a crystal (2 atoms): 11 s on 16 vCPUs (Intel Xeon).", "r²SCAN+rVV10 single point of a joined cell (90 atoms): 72 s on 16 vCPUs (AMD EPYC)."]}